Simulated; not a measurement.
{"formula": "CuGaTe2", "space_group": "I-42d", "property": "a first look at the mean thermal expansion and, from orthorhombic up, each axis's", "method": {"name": "quasi-harmonic phonons in a learned potential, starting from the crystal as relaxed in r²SCAN+rVV10", "program": "the learned potential PET-OMat", "settings": {"potential": "PET-OMat"}, "run_in": "PET-OMat", "by_quantity": ["bulk modulus: PET-OMat, Reuss's bound at 300 K, on a structure that the potential relaxed and DFT didn't", "Grüneisen parameter: PET-OMat, quasi-harmonic to first order, on a structure that the potential relaxed and DFT didn't, at 300 K", "heat capacity: PET-OMat, quasi-harmonic to first order, at constant pressure, on a structure that the potential relaxed and DFT didn't, at 300 K", "linear thermal expansion: PET-OMat, quasi-harmonic to first order, on a structure that the potential relaxed and DFT didn't, at 300 K; a mean over directions", "mean linear thermal expansion: PET-OMat, quasi-harmonic to first order, on a structure that the potential relaxed and DFT didn't; a mean over directions"], "in_general": "The potential, not DFT, relaxes the crystal, whose phonons are calculated with it pulled and pushed. Grüneisen's relation gives the expansion, at the volume of 0 K. A potential's phonons can change erratically with strain. Which axis expands most is often wrong. The potential gives the forces and stresses. Our own scripts relax the crystal and take its compliance and force constants by finite differences, phonopy interpolates those, and the scripts sum over the modes.", "caveats": ["This first-order formula was chosen here over the full quasi-harmonic one because it matched measured expansions better, and this crystal may have been among those compared."]}, "caution": "Some of these results are doubtful; see the notes after them.", "structure": {"cell": {"a": 6.002, "c": 11.954}, "sites": [["Cu", "4a", 0, 0, 0], ["Ga", "4b", 0, 0, 0.5], ["Te", "8d", 0.2382, 0.25, 0.125]], "relaxed_in": "r²SCAN+rVV10", "starting_structure": "a calculated one from the Materials Project"}, "values": {"mean_linear_thermal_expansion_at_300_K_by_a_learned_potential_in_10⁻⁶/K": 11.1, "mean_linear_thermal_expansion_from_300_to_1000_K_by_a_learned_potential_in_10⁻⁶/K": 11.5, "mean_Grüneisen_parameter_at_300_K_by_a_learned_potential": 1.09, "thermal_pressure_coefficient_at_300_K_by_a_learned_potential_in_MPa/K": 1.55, "Reuss_bulk_modulus_at_300_K_by_a_learned_potential_in_GPa": "44.6 (and 47.8 at 0 K without vibrations)", "heat_capacity_at_constant_pressure_at_300_K_by_a_learned_potential_in_J/(K·mol_of_atoms)": 24.4, "thermal_expansion_along_a_at_300_K_by_a_learned_potential_in_10⁻⁶/K": 11.8, "thermal_expansion_along_b_at_300_K_by_a_learned_potential_in_10⁻⁶/K": 11.8, "thermal_expansion_along_c_at_300_K_by_a_learned_potential_in_10⁻⁶/K": 9.6}, "notes_on_the_results": {"notes": ["Thermal expansion, quasi-harmonic to first order, in the learned potential PET-OMat, which learned PBE. The potential itself relaxed the crystal, to 28.21 Å³ per atom, and every value here is for that structure, which DFT didn't relax. The phonons are on a dense mesh, with the crystal pulled and pushed a little. The axes are those of its cell in I-42d, with a = 6.09 and c = 12.15 Å. The values along them are very unsure: the length of our pulls alone can part two equivalent directions by 10 × 10⁻⁶/K, as it did when hcp Zr was treated as orthorhombic. It leaves out electrons, spins, defects, melting and other changes of phase, and any anharmonicity beyond the modes' shift with strain.", "At 300 K the mean linear coefficient is 11.1 × 10⁻⁶/K: 11.8 across c and 9.6 along c. The mean coefficient is 7.4 at 100 K, 10.4 at 200 K, 11.3 at 400 K, 11.4 at 500 K, 11.6 at 700 K, 11.6 at 1000 K and 11.6 at 1300 K, and averages 11.5 from 300 to 1000 K. The modes and the stiffness are kept as at 0 K, so a real crystal's coefficient usually rises further when hot.", "At 300 K the coefficient is the mean Grüneisen parameter, 1.09, times the heat capacity, 1.41 J/(K cm³), over three times the bulk modulus, 46.6 GPa by Reuss's bound, all at the volume that zero-point motion gives at 0 K. The first two multiply to the thermal pressure coefficient, by which the pressure rises at fixed volume: 1.55 MPa/K.", "The lowest third of the modes, at 54 cm⁻¹ on average and with 59% of their kinetic energy on Te, have a Grüneisen parameter of −0.34, and add −1.2 × 10⁻⁶/K to the mean coefficient. For the middle third (130 cm⁻¹, 55% on Te) those are 1.88 and 6.3, and for the highest (183 cm⁻¹, 50% on Ga) 1.80 and 5.9.", "If the cell were held, the thermal pressure would grow by 1.57 across c and 1.50 along c, in MPa/K. The compliances that turn that into strain, at the volume of 0 K, are S₁₁ + S₁₂ = 15.7, S₁₃ = −8.53 and S₃₃ = 24.2 per TPa.", "Zero-point motion changes the static crystal's volume by +0.42%, and warming to 300 K by a further +0.68%. That takes the bulk modulus from the static crystal's 47.8 GPa to 44.6. The heat capacity at 300 K is 24.1 J/(K·mol of atoms) at constant volume, and 24.4 at constant pressure."], "on_the_method": {"caveats": ["The phonons are on a dense mesh, with the crystal pulled and pushed a little. The axes are those of its cell in I-42d, with a = 6.09 and c = 12.15 Å. The values along them are very unsure: the length of our pulls alone can part two equivalent directions by 10 × 10⁻⁶/K, as it did when hcp Zr was treated as orthorhombic. It leaves out electrons, spins, defects, melting and other changes of phase, and any anharmonicity beyond the modes' shift with strain."]}}, "run_times": {"this_calculation": ["The learned potential PET-OMat, relaxation (8 atoms): 10 s on 4 vCPUs (Intel Xeon).", "The learned potential PET-OMat, relaxation, and quasi-harmonic phonons in supercells (8-atom unit cell): 1.7 min on 4 vCPUs (Intel Xeon).", "Together these used 7.5 vCPU-minutes."]}}